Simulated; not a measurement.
{"formula": "RuC4O4", "space_group": "Ibam", "property": "lattice thermal conductivity", "of": {"temperature_K": 600}, "method": {"name": "the phonons' Boltzmann equation by relaxation times, with three-phonon and isotope scattering, and wave-like tunnelling between branches, on forces from r²SCAN+rVV10", "program": "The DFT code and phono3py 4.13, with our own scripts for the force constants", "known_error": "In our tests near 300 K, some in PBEsol, crystals that were too anharmonic for this method or had imaginary modes came out at 0.3 to 4 times the measured value."}, "notes": ["The crystal is taken as perfectly ordered, and any mixing of its elements on one kind of site, as in a solid solution, would usually lower the conductivity, and greatly if their masses differ widely.", "An element's sites are numbered in the order in which the structure lists them.", "Wavevectors q are in the reciprocal axes of the conventional cell. After ≡ comes the shortest equivalent one.", "The remaining notes are on the crystal's structure and ground state.", "The gap in r²SCAN+rVV10 is typically 20 to 30% too narrow, by our tests."], "caution": "Some of these results are doubtful; see the notes after them.", "structure": {"cell": {"a": 6.768, "b": 13.975, "c": 5.726}, "sites": [["Ru", "4c", 0, 0, 0], ["C", "8j", 0.1211, 0.1257, 0], ["C", "8j", 0.2578, 0.9403, 0], ["O", "8j", 0.0904, 0.4045, 0], ["O", "8j", 0.1923, 0.1998, 0]], "relaxed_in": "r²SCAN+rVV10", "starting_structure": "a calculated one from the Materials Project"}, "values": {"conductivity_W_per_m_K": null}, "ground_state": {"method": "r²SCAN+rVV10", "program": "dft", "energy_above_hull_meV_per_atom": 230, "magnetic_order": "none"}, "notes_on_the_results": {"notes": ["The conductivity isn't settled, since the fitted force constants give imaginary phonons, among them one of 15i cm⁻¹ at the zone-boundary point q = (0, 0, 1) ≡ (0, 1, 0) (in the Brillouin zone of Ibam), moving the atoms mostly along a, with 49% of its kinetic energy on Ru, 29% on O (15% on O2 and 14% on O1) and 23% on C (12% on C1 and 11% on C2), so the crystal may be unstable at 0 K in this method, though the error from the fit or the k-points can be as large in a soft mode.", "With the imaginary modes simply left out, phono3py gives 1.1 W/(m K) at 600 K, as a mean over directions, with principal values from 0.62 to 2.1. That is by relaxation times and tunnelling, and without four-phonon scattering. It may be far off, and counts as no value. In our test in DFT, five real crystals with modes of up to 110i cm⁻¹ came out at 0.3 to 1.9 times their measured conductivities.", "Its harmonic spectrum, by frozen waves, leaves it unsettled whether any mode is imaginary. The lowest came out at 11i cm⁻¹ at the zone-boundary point q = (0, 0, 1) ≡ (0, 1, 0)."]}, "run_times": {"this_property": ["Drawing of randomly displaced supercells: 2 s on 4 vCPUs (Intel Xeon).", "r²SCAN+rVV10 single point, 80 runs: from 7 s (54 atoms, 6 k-points) to 29 s (90 atoms, 9 k-points) on 16 vCPUs (AMD EPYC), summing to 18 min.", "r²SCAN+rVV10 single point, 2 runs (54 atoms, 3 k-points): 20 to 21 s each on 4 vCPUs (AMD EPYC).", "r²SCAN DFPT permittivity and Born charges with their ground state (18 atoms, 72 k-points, further k-points of its own for the field's response): 13 s on 16 vCPUs (AMD EPYC).", "phono3py, harmonic phonons, after a fit of force constants to given forces (18 atoms, 378 q-points): 69 s on 16 vCPUs (AMD EPYC).", "phono3py, phonon Boltzmann transport by relaxation times with three-phonon scattering, after a fit of force constants to given forces (18 atoms, 378 q-points): 2.3 min on 16 vCPUs (AMD EPYC).", "Together these used 6.0 vCPU-hours."]}}